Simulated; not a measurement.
{"formula": "Ac4IrBr5", "space_group": "Immm", "property": "Bader charges", "method": {"name": "r²SCAN+rVV10, with Bader's analysis of the density", "program": "our DFT code", "known_error": "In our tests on over 100 crystals, our DFT code's and VASP's mean charges of an element differed by 0.01 e in the median, and by about 0.3 e at most, in perchlorates, where our DFT code's match a calculation with all the electrons."}, "notes": ["A Bader charge is not an oxidation state: in a salt it's usually smaller, and in an alloy it also counts how the atoms share the space.", "Our own script averages the atoms' charges, and gives any maximum of the density on a bond between two like atoms of a non-metal or metalloid to those atoms.", "Electrons between the atoms, as in an electride, count as an atom's unless the density has a maximum there.", "The values leave out spin–orbit coupling."], "values": {"mean_charges_e": {"Ac": 1.69, "Ir": -2.68, "Br": -0.82}, "mean_basin_volumes_Å3": {"Ac": 28.8, "Ir": 38.5, "Br": 38.3}}, "structure": {"cell": {"a": 4.255, "b": 8.924, "c": 18.273}, "sites": [["Ac", "4g", 0, 0.2807, 0], ["Ac", "4i", 0, 0, 0.3297], ["Ir", "2c", 0.5, 0.5, 0], ["Br", "2b", 0, 0.5, 0.5], ["Br", "8l", 0, 0.2196, 0.1721]], "relaxed_in": "r²SCAN+rVV10", "starting_structure": "a calculated one from the Alexandria database"}, "ground_state": {"method": "r²SCAN+rVV10", "program": "our DFT code", "energy_above_hull_meV_per_atom": 55, "magnetic_order": "none"}, "notes_on_the_results": {"notes": ["The remaining notes are on the crystal's structure and ground state.", "The crystal's relaxation began in space group C2/m with 10 atoms in the primitive cell, and ended within 0.03 Å of the higher symmetry of space group Immm."]}, "run_times": {"this_property": ["Our DFT code, r²SCAN+rVV10 single point with Bader charges (10 atoms, 288 k-points): 18 s on 16 vCPUs (AMD EPYC)."]}}